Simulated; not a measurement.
{"formula": "Ba2ZnSnN", "space_group": "P2_1/m", "property": "orbital make-up of the electronic states", "method": {"name": "r²SCAN+rVV10, with Löwdin's projections of the states", "program": "our DFT code", "known_error": "In our tests on 61 crystals, our DFT code and VASP agreed within 0.05 eV on a centre and 1 point on a share nine times in ten, but another choice of orbitals often changes a share by 10 to 60% of itself, and typically moves a centre by 0.1 eV, or by 0.3 for an early metal's d and 0.7 for a metal's p."}, "notes": ["Our DFT code projects the states on free atoms' orbitals, made orthogonal by Löwdin's method, and our own script averages over energy, so counts and shares are approximate.", "A shell's centre is the mean energy of the middle 80% of its filled states, over all its element's atoms, and its marks are the means around their 10% and 90% points. Its count includes its share of the bonds, so a formally empty shell has one too.", "What a shell has below the lowest energy that is counted, as in the 2s bands of N, O and F, is left out, so its count can be short.", "In our tests against measurement (in arXiv:1505.05245 and arXiv:2007.11150), r²SCAN put the d states of Zn and Cd 1.6 to 3.2 eV too high.", "Densities of states are of both spins, and are converged to about 5%, except beside narrow peaks and in dips. Those at the Fermi level are averaged over about 0.1 eV, so beside a steep edge they take in its tail.", "The rest of the states lies in shells that aren't named, such as most elements' outer s, or in no orbital, as between the atoms. Most metals' empty p shells aren't projected on, so their neighbours' counts and shares take in part of that weight.", "The empty d shell of Ba is projected on for the shares, and not for the counts.", "The d shell of Ba is wide enough to take in part of the neighbours' states, so its weight at the Fermi level can be too high.", "These states are calculated without spin–orbit coupling, which would split Ba 5p and Sn 5p."], "caution": "The crystal's structure or ground state is in some doubt; see the notes after the results.", "structure": {"cell": {"a": 7.638, "b": 4.091, "c": 9.766, "beta": 109.29}, "sites": [["Ba", "2e", 0.1848, 0.25, 0.3666], ["Ba", "2e", 0.1973, 0.25, 0.9684], ["Zn", "2e", 0.5643, 0.25, 0.7626], ["Sn", "2e", 0.6733, 0.25, 0.3015], ["N", "2e", 0.8285, 0.25, 0.8342]], "relaxed_in": "r²SCAN+rVV10", "starting_structure": "a calculated one from the Alexandria database"}, "values": {"filled_shells": {"Ba 5p": {"electrons_per_atom": 6.0, "centre_eV": -13.02, "lower_mark_eV": -13.8, "upper_mark_eV": -12.2}, "Zn 3d": {"electrons_per_atom": 9.9, "centre_eV": -6.97, "lower_mark_eV": -7.3, "upper_mark_eV": -6.7}, "Sn 5s": {"electrons_per_atom": 1.7, "centre_eV": -6.65, "lower_mark_eV": -7.8, "upper_mark_eV": -3.5}, "Sn 5p": {"electrons_per_atom": 3.8, "centre_eV": -1.09, "lower_mark_eV": -3.4, "upper_mark_eV": -0.2}, "N 2p": {"electrons_per_atom": 4.7, "centre_eV": -1.65, "lower_mark_eV": -3.5, "upper_mark_eV": -0.7}}, "states_at_the_fermi_level_per_eV_per_atom": 0.32, "mean_states_per_eV_per_atom_in_ranges_from_the_fermi_level": {"−1.5 to 0 eV": 0.75, "−0.3 to 0 eV": 0.5, "0 to 0.3 eV": 0.28, "0 to 1.5 eV": 0.24}, "shares_at_the_fermi_level_percent": {"Sn 5p": 57, "Ba 5d": 22, "N 2p": 10, "Sn 5s": 1, "Zn 3d": 1, "the rest": 8}, "states_at_the_fermi_level_per_eV_per_atom_of_its_element": {"Ba 5d": 0.18, "Zn 3d": 0.017, "Sn 5s": 0.019, "Sn 5p": 0.91, "N 2p": 0.16}}, "ground_state": {"method": "r²SCAN+rVV10", "program": "our DFT code", "energy_above_hull_meV_per_atom": 41, "magnetic_order": "ferromagnetic", "kind_of_order_is_decided_in_this_method": false}, "notes_on_the_results": {"notes": ["Energies are from the Fermi level, and states are counted down to −12 eV, or −17 for Ba 5p, Zn 3d and Sn 5s. A shell may have gaps between its marks, so its centre is a mean and needn't be a level. Weight in a distant band can pull a mark far out, and the centre too.", "Within 1.5 eV of the Fermi level the density of states, per eV and atom and averaged over about 0.1 eV, is highest (1.30) at the lower end of that range. Within 1.5 eV of the Fermi level it is lowest (0.079) at +0.60 eV.", "The remaining notes are on the crystal's structure and ground state.", "The magnetic order is undecided, since a rougher run with opposed spins, which are slight within the atomic spheres, ended near or below parallel spins and wasn't followed up. DFT often gives a metal weak moments that the real one lacks, so this one's may not be real."]}, "run_times": {"this_property": ["Our DFT code, r²SCAN+rVV10 single point with density of states, 2 runs (10 atoms, 180 k-points, 1,008-point k-mesh for the density of states, spin-polarised): 86 s to 2.0 min each on 16 vCPUs (AMD EPYC).", "Of these, the runs added for the analysis of the shells (methods run: r²SCAN+rVV10) used 32 vCPU-minutes.", "Of these, the runs added for the analysis of the Fermi level (methods run: r²SCAN+rVV10) used 23 vCPU-minutes.", "A calculation may also rest on runs that weren't added for it."]}}